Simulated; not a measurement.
{"what": "The passage of one Al atom through graphene with a six-atom hole (one ring) whose 6 rim atoms each carry one F.", "series": ["Metals through graphene with a six-atom hole (one ring) whose 6 rim atoms each carry one F (the metal changes)", "Al through openings in graphene (the opening changes)"], "method": "Plane-wave PAW DFT in our DFT code, with a smooth cutoff about 570 eV, Gaussian smearing of 0.05 eV, a dipole correction and a search for lower electronic states at each minimum and top. Structures, and every value that names no other method, are from r²SCAN+rVV10 on a shifted 2×2 k-mesh, at its own lattice constant. The values of HSE06+rVV10, rev-vdW-DF2, RPBE are single points at those structures, and not their own minima or saddles. HSE06's rVV10 has our DFT code's own fitted damping. RPBE has no dispersion. Each value under energies includes the change that r²SCAN+rVV10 gave on a shifted 4×4 k-mesh. The periodic cell is neutral, with one guest, and the sheet free-standing, with no substrate, metal film or field. Energies are static, with no zero-point or thermal terms, and with collinear spin and no spin–orbit coupling.", "search": "The learned potential PET-MAD-S 1.6 proposed the structures: it dropped the atom on up to ten spots of each face (or of one, where they're alike) and put it at 16 random places in the sheet, all within 2.3 Å of the defect's middle, and relaxed 2 ways through, of which 2 had their minima relaxed in DFT. The minima and tops given here were then relaxed in r²SCAN+rVV10, with every atom free and the cell fixed, the tops by a climbing elastic band. The atom was also dropped into the widest channel in r²SCAN+rVV10 itself. The path is the lowest over all those hops, which may be joined through copies by symmetry. Hops that looked far lower than the highest weren't climbed. No path was tried on which the atom stays behind in place of one of the sheet's, so a lower route may exist.", "lab_check": "The barriers are unchecked, as we found no measured one for a metal's passage through a known opening. Against related measurements, mostly on supported sheets or bulk crystals, r²SCAN+rVV10 missed two of our marks. Taking a top under the free atom's energy plus 0.3 eV as passable, it gave 4 of 5 reported outcomes (3 of them inferred with DFT's help), but not the only one that was blocked, Au at bilayer silica. For K on graphene it gave a binding 46% (0.46 eV) stronger, and a height just over 7% lower, than those on graphite, against marks of 25% and 7%. It met our marks on 6 bond lengths in graphene's holes (1.2% off on average; 4 are EXAFS fits of N-doped carbon powders) and on adatoms' sites and magnetism (5 of 6 right, but not Co's site).", "known_errors": "The search can miss a lower path or minimum. A second one, with other random starts and twice the effort, moved 5 of 58 random cases' barriers by over 0.1 eV: one down by 0.4 eV (53%), and four up by 8 to 14%. Another learned potential led DFT to a barrier over 0.1 eV lower in 2 of 27 (by 4 to 5%), and to such a deeper minimum in 1 of 28 (by 7% of its binding). Cells about twice as large moved 10 barriers by 0.05 eV on average (1.5% of their mean, but 45% of the smallest), and their binding energies by up to 7%, though the cases that depend most on the k-mesh weren't among them. In 4 cases VASP, on the same structures, differed by up to 0.02 eV in the barrier (at most 8%) and up to 0.13 eV in the binding energy (29% of that one).", "definitions": "A minimum counts if the guest has pulled none of the sheet's atoms from its place and lies within 3.1 Å of the defect's axis, or else only where no other was found. A landing is the lowest such one that an atom dropped from that side relaxed into, which can lie within the sheet, or at which the proposed paths stopped at over 0.5 Å from the middle on that side, if the way from there has the same top. A barrier is the path's top over that landing, so it leaves out the energy to get away again afterwards. The binding energy is the free atom's and the empty sheet's, less that of the deepest minimum that counts, which needn't lie on the path. A height is over the sheet's middle plane, as that lies about the atom. The solid metal is fcc Al.", "empty_sheet": {"cell": "C66F6", "unstrained_lattice_constant_A": 2.455, "faces_are_alike": true, "widest_straight_channel_radius_to_the_nuclei_A": 1.74, "buckling_A": 0.48, "cell_moment_muB": {"r²SCAN+rVV10": 0.0, "HSE06+rVV10": 0.0, "rev-vdW-DF2": 0.0, "RPBE": 0.0}, "work_function_of_the_upper_face_eV": 4.32, "about": "This is the lowest form that was found from starts near the plain cut. One whose atoms have hopped to other sites could be lower.", "largest_move_as_the_opening_relaxed_A": 0.26}, "free_atom_moment_muB": {"r²SCAN+rVV10": 1.0, "HSE06+rVV10": 1.0, "rev-vdW-DF2": 1.0, "RPBE": 1.0}, "outcome": "A trap lies on the path, out of which the atom has to climb about 5.5 eV in r²SCAN+rVV10, more than the barrier from above.", "energies": {"barrier_from_above_eV": {"r²SCAN+rVV10": 0.37, "HSE06+rVV10": 0.65, "rev-vdW-DF2": 0.5, "RPBE": 0.56}, "binding_energy_eV": {"r²SCAN+rVV10": 1.03, "HSE06+rVV10": 1.0, "rev-vdW-DF2": 1.07, "RPBE": 0.53}, "top_over_the_free_atom_eV": {"r²SCAN+rVV10": -0.66, "HSE06+rVV10": -0.36, "rev-vdW-DF2": -0.57, "RPBE": 0.03}, "deepest_minimum_over_the_solid_metal_eV": {"r²SCAN+rVV10": 2.7}, "top_over_the_solid_metal_eV": {"r²SCAN+rVV10": 3.08}, "deepest_minimum_over_an_adatom_on_the_perfect_sheet_eV": {"r²SCAN+rVV10": 0.04, "HSE06+rVV10": 0.13, "rev-vdW-DF2": 0.08, "RPBE": 0.12}, "top_over_an_adatom_on_the_perfect_sheet_eV": {"r²SCAN+rVV10": 0.41, "HSE06+rVV10": 0.78, "rev-vdW-DF2": 0.58, "RPBE": 0.68}}, "agreement": {"barrier_from_above": "The 4 functionals span 0.28 eV (76% of r²SCAN+rVV10's value), and agree on the sign.", "binding_energy": "The 4 functionals span 0.54 eV (52% of r²SCAN+rVV10's value), and agree on the sign.", "top_over_the_free_atom": "The 4 functionals span 0.69 eV (105% of r²SCAN+rVV10's value), and differ in sign."}, "landing_from_above": {"height_A": 2.06, "nearest_neighbours_A": {"C": [2.19]}, "guest_hirshfeld_moment_muB": 0.09, "guest_bader_charge_e": 0.95, "largest_move_of_a_sheet_atom_A": 0.47, "cell_moment_muB": {"r²SCAN+rVV10": 1.0, "HSE06+rVV10": 1.0, "rev-vdW-DF2": 0.96, "RPBE": 0.98}, "work_function_of_the_upper_face_eV": 4.13}, "top_of_the_path": {"height_A": 1.49, "nearest_neighbours_A": {"F": [1.9, 1.9], "C": [2.0]}, "guest_hirshfeld_moment_muB": 0.58, "guest_bader_charge_e": 1.55, "largest_move_of_a_sheet_atom_A": 0.84, "cell_moment_muB": {"r²SCAN+rVV10": 1.0, "HSE06+rVV10": 1.0, "rev-vdW-DF2": 1.0, "RPBE": 1.0}, "work_function_of_the_upper_face_eV": 4.02, "energy_of_bending_the_sheet_alone_eV": 2.1}, "lower_minimum_with_an_atom_of_the_sheet_out_of_its_place": {"under_the_deepest_that_counts_eV": 5.09, "height_A": -0.01, "from_the_axis_A": 1.16, "nearest_neighbours_A": {"F": [1.69, 1.7], "C": [1.96, 1.96]}, "sheet_bonds_opened": ["C–F from 1.33 to 2.70 Å", "C–F from 1.33 to 2.72 Å"]}, "path": {"about": "From above to below, in r²SCAN+rVV10, without the finer mesh. Energies count from the landing from above, and the images' include the smearing's entropy.", "steps": [{"minimum_eV": 0.0, "height_A": 2.06, "nearest_neighbours_A": {"C": [2.19]}}, {"hop": "climbed", "top_eV": 0.38, "images_height_A": [2.06, 1.49, 0.02, 0.02, 0.15, 0.19, -0.02], "images_eV": [0.01, 0.38, -5.1, -5.1, -4.63, -4.58, -5.1], "images_cell_moment_muB": [1.0, 1.0, 0.0, 0.0, 1.0, 1.0, 0.0], "its_dips_relaxed": [{"minimum_eV": -5.09, "height_A": -0.01, "nearest_neighbours_A": {"F": [1.69, 1.7], "C": [1.96, 1.96]}}]}, {"minimum_eV": -5.09, "height_A": -0.02, "nearest_neighbours_A": {"F": [1.69, 1.7], "C": [1.96, 1.96]}}, {"hop": "a copy of another by symmetry", "top_eV": 0.38, "images_height_A": [0.02, -0.19, -0.15, -0.02, -0.02, -1.49, -2.06], "images_eV": [-5.1, -4.58, -4.63, -5.1, -5.1, 0.38, 0.01], "images_cell_moment_muB": [0.0, 1.0, 1.0, 0.0, 0.0, 1.0, 1.0], "its_dips_relaxed": [{"minimum_eV": -5.09, "height_A": 0.01, "nearest_neighbours_A": {"F": [1.69, 1.7], "C": [1.96, 1.96]}}]}, {"minimum_eV": 0.0, "height_A": -2.06, "nearest_neighbours_A": {"C": [2.19]}}], "crosses_this_far_from_the_axis_A": 1.2, "higher_paths_tops_eV": [0.44]}, "structures": {"about": "Cartesian positions in Å, from r²SCAN+rVV10, of the guest and of 24 of the sheet's atoms about its way.", "cell": [[14.728, 0.0, 0.0], [-7.364, 12.755, 0.0], [0.0, 0.0, 14.0]], "empty": ["C -1.23 3.56 0.01", "C 0.00 2.94 0.24", "C 2.47 -2.84 0.01", "C 2.54 -1.47 0.24", "C 2.54 1.47 -0.24", "C 3.69 0.72 -0.01", "C 1.23 3.56 0.01", "C 2.47 2.84 -0.01", "C 3.69 -0.72 0.01", "C -3.69 0.72 -0.01", "C -2.47 -2.84 0.01", "C -1.23 -3.56 -0.01", "C -3.69 -0.72 0.01", "C -2.54 -1.47 0.24", "C -2.54 1.47 -0.24", "C -2.47 2.84 -0.01", "C 0.00 -2.94 -0.24", "C 1.23 -3.56 -0.01", "F -1.50 -0.87 0.82", "F -1.50 0.87 -0.82", "F 0.00 1.74 0.82", "F 1.50 0.87 -0.82", "F 1.50 -0.87 0.82", "F 0.00 -1.74 -0.82"], "landing_from_above": ["Al -1.64 0.93 2.20", "C -1.23 3.57 0.16", "C 0.02 2.97 0.29", "C 2.46 -2.84 -0.04", "C 2.54 -1.47 0.19", "C 2.54 1.47 -0.29", "C 3.69 0.72 -0.07", "C 1.23 3.56 -0.01", "C 2.47 2.84 -0.06", "C 3.69 -0.71 -0.05", "C -3.71 0.70 0.20", "C -2.47 -2.85 0.00", "C -1.23 -3.56 -0.05", "C -3.71 -0.72 0.16", "C -2.56 -1.50 0.30", "C -2.46 1.42 0.22", "C -2.46 2.86 0.20", "C -0.01 -2.94 -0.28", "C 1.22 -3.55 -0.07", "F -1.46 -0.94 0.91", "F -1.55 0.89 -0.73", "F 0.09 1.73 0.90", "F 1.48 0.87 -0.84", "F 1.51 -0.87 0.79", "F -0.02 -1.72 -0.83"], "top_of_the_path": ["Al -1.11 0.64 1.83", "C -1.24 3.58 0.29", "C 0.04 3.03 0.39", "C 2.46 -2.84 -0.04", "C 2.55 -1.47 0.22", "C 2.53 1.47 -0.26", "C 3.68 0.72 -0.07", "C 1.23 3.58 0.00", "C 2.47 2.85 -0.07", "C 3.69 -0.71 -0.04", "C -3.71 0.71 0.40", "C -2.48 -2.86 0.00", "C -1.23 -3.56 -0.07", "C -3.72 -0.72 0.29", "C -2.60 -1.55 0.39", "C -2.47 1.43 0.60", "C -2.47 2.86 0.40", "C -0.01 -2.93 -0.26", "C 1.22 -3.55 -0.07", "F -1.46 -1.09 1.12", "F -1.43 0.83 -0.47", "F 0.21 1.81 1.12", "F 1.44 0.87 -0.74", "F 1.53 -0.89 0.87", "F -0.03 -1.68 -0.74"]}, "run_times": ["relaxation with r²SCAN+rVV10 in our DFT code (2 atoms): 4 s on 8 vCPUs (AMD EPYC).", "starting structures, relaxed by the learned potential PET-MAD-S 1.6 (72 atoms): 56 s on 4 vCPUs (AMD EPYC).", "r²SCAN+rVV10 relaxations in our DFT code, with searches for lower electronic states, 22 runs (72 to 73 atoms): 156 to 731 s each on 16 vCPUs (AMD EPYC).", "a search for resting places and paths, by the learned potential PET-MAD-S 1.6 (73 atoms): 1,635 s on 8 vCPUs (AMD EPYC).", "r²SCAN+rVV10 climbing elastic band in our DFT code, with a search for lower electronic states at its top, 4 runs (73 atoms): 1,694 to 6,681 s each on 16 vCPUs (AMD EPYC).", "single points in our DFT code, with searches for lower electronic states, by r²SCAN+rVV10, rev-vdW-DF2, RPBE, 4 runs (1 to 73 atoms): 347 to 638 s each on 16 vCPUs (AMD EPYC).", "HSE06+rVV10 single point in our DFT code, started from r²SCAN+rVV10's, with searches for lower electronic states, 3 runs (1 to 73 atoms): 23 to 51 s each on one H200.", "single points in our DFT code, with searches for lower electronic states, by r²SCAN+rVV10 (72 atoms): 119 s on 16 vCPUs (AMD EPYC).", "HSE06+rVV10 single point in our DFT code, started from r²SCAN+rVV10's, with searches for lower electronic states (72 atoms): 44 s on one H100.", "r²SCAN+rVV10 relaxation of the solid metal in our DFT code (1 atoms): 15 s on 8 vCPUs (AMD EPYC)."]}